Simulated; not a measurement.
{"formula": "In2Se2S", "space_group": "I4_1md", "property": "point defect", "of": {"defect": "N on S's site"}, "method": {"name": "r²SCAN+rVV10 supercell at one k-point, searched from several starting structures in PBEsol, corrected for its size, and set against HSE06's band edges", "program": "VASP 6.6.1, with our DFT code for the band edges and the permittivity, and pydefect 0.10.1 for the correction", "known_error": "Twenty-four acceptors' levels were 0.26 eV from measured ones on average, and mostly too deep; formation energies were 0.5 eV off for Schottky and Frenkel pairs, nearly all in halides, and a like calculation of neutral oxygen vacancies was 0.8 eV off."}, "notes": ["Charges from +1 to −1 were calculated, in a supercell of 50 atoms whose images lie 12.0 Å apart. There, at one mean-value k-point, away from Γ, VASP relaxed ten defect structures with PBEsol, and then, with r²SCAN+rVV10, the best at each charge that the defect held. A relaxation stops, often at its first step in the second functional, once it is predicted to gain under 4 meV more in the first or 8 meV in the second, and that gain is counted. One that runs out of steps may have up to 50 meV left. The size correction (after Kumagai and Oba) uses a static permittivity of 7.1 to 8.3 by axis.", "Only the nearest neighbours are listed, so longer bonds may be left out.", "The remaining notes are on the crystal's structure and ground state.", "The gap in r²SCAN+rVV10 is typically 20 to 30% too narrow, by our tests."], "caution": "Some of these results are doubtful; see the notes after them.", "values": {"stable_charges": null, "transition_levels": null, "formation_energy_with_fermi_level_at_valence_band_top_eV": null, "formation_energy_with_fermi_level_in_mid_gap_eV": null}, "structure": {"cell": {"a": 7.421, "c": 11.952}, "sites": [["In", "8b", 0, 0.2388, 0], ["Se", "8b", 0, 0.24, 0.2171], ["S", "4a", 0, 0, 0.6297]], "relaxed_in": "r²SCAN+rVV10", "starting_structure": "a calculated one from the Alexandria database"}, "ground_state": {"method": "r²SCAN+rVV10", "program": "our DFT code", "energy_above_hull_meV_per_atom": 86, "magnetic_order": "none"}, "notes_on_the_results": {"notes": ["The band edges are HSE06's, by our DFT code, 2.4 eV apart. Aligned by the mean electrostatic potential, HSE06's valence-band top lies 0.29 eV below r²SCAN+rVV10's, and its conduction-band bottom 0.24 eV above r²SCAN+rVV10's, whose gap is 1.83 eV with the supercell's settings. Unless it is said below, a deep level stays put while those edges move, so its depth changes by that edge's shift.", "The defect's levels aren't settled, since at a charge of +1 the whole cell rearranged. Started from the same rearrangement, the perfect supercell gains nothing that matters in PBEsol, so the rearrangement is the defect's own, and reaches too far for this cell.", "The study goes on without counting those runs of the defect, so none of the numbers below is settled. As the Fermi level rises through the gap, the defect's charge goes from 0 to −1. (0/−1) lies 1.58 eV above the valence-band top and 0.77 eV below the conduction-band bottom. A missing state could only deepen the acceptor level.", "At a charge of −1, it has 2 In at 2.03 Å, where S had 2 In at 2.41 Å, and lies 0.3 Å off the site. At a charge of 0, with one unpaired electron and 87% of the atoms' spin on one N, it has 2 In at 2.10 Å, where S had 2 In at 2.41 Å, and lies 0.3 Å off the site.", "Formation energy, not settled: 3.50 eV with the Fermi level in mid-gap (3.50 eV at the valence-band top and 2.73 eV at the conduction-band bottom), under the conditions of growth that favour the defect most, with chemical potentials, counted from the elements at 0 K, of −1.03 eV for N and −0.92 eV for S, in equilibrium with N₂ gas at 1000 K and 1 bar, solid In₂S₃ from the Materials Project, solid In₂Se₃ (structure by analogy) and solid InSe from the Materials Project. These energies put the crystal 86 meV per atom above its competing phases of other formulas, so it is taken as level with them, which narrows the chemical potentials' range or fixes them.", "At a charge of −1 the defect can capture a hole from the valence-band top, which frees 1.58 eV. Its luminescence isn't settled, since its levels aren't, so these numbers are only for information. The atoms then move, by 3.3 amu^½ Å in mass-weighted distance, and give 0.44 eV to phonons, so the emission peaks at 1.14 eV. Of that relaxation, 0.13 eV is the correction for the cell's size, mostly for the ions' polarisation beyond it. The motion and its forces are only those within the cell. By the forces that set off that motion, the phonons' mean energy is 31 meV, and so the Huang–Rhys factor is 14. That makes the band 0.27 eV wide at half its height in the cold, and 0.37 eV at 300 K. The two states' parabolas cross 0.74 eV up, which is the classical barrier to capture without light. Any error in HSE06's gap passes into these energies.", "At a charge of +1 at least one starting structure didn't settle, or rearranged the whole cell, and is left out.", "These further numbers aren't settled. Another state at a charge of +1 isn't counted, since the whole cell rearranged. If it is counted, then by r²SCAN+rVV10's own states, at +1, 0 and −1, (+1/0) lies 0.27 eV above the valence-band top."]}, "run_times": {"this_property": ["Our DFT code, r²SCAN single point, 2 runs (10 atoms): 5 s (3×3×3 k-mesh) and 13 s (5×5×5 k-mesh) on 4 vCPUs (Intel Xeon).", "Our DFT code, r²SCAN single point with band energies, 4 runs (10 atoms): from 9 s (3×3×3 k-mesh, bands at 8 k-points) to 32 s (3×3×3 k-mesh, bands at 42 k-points) on 4 vCPUs (Intel Xeon), summing to 72 s.", "Our DFT code, HSE06 single point with band energies (10 atoms, 3×3×3 k-mesh, bands at 2 k-points): 61 s on 16 vCPUs (AMD EPYC).", "Our DFT code, r²SCAN DFPT Γ-point phonons, permittivity and Born charges with their ground state (10 atoms, 75 k-points, further k-points of its own for the field's response): 85 s on 4 vCPUs (AMD EPYC 9R45).", "pydefect, finite-size charge corrections, 10 runs: 2 to 3 s each on 4 vCPUs, summing to 22 s.", "Its runs, timed or not, include those on the perfect crystal, and any on an element, but not those behind its hull of competing phases."]}}